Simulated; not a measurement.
{"formula": "ScPd2Sn", "space_group": "Fm-3m", "property": "surface energy and work function", "of": {"face": "(1 1 0)", "termination": "ScPd2Sn, with ScPd2Sn at 2.31 Å beneath it as cut"}, "method": {"name": "r²SCAN on a slab", "program": "dft", "known_error": "In our r²SCAN tests, work functions were 0.2 eV too low on average and up to 0.7 (37 faces of 16 crystals), and five elements' mean surface energies within 21% of measurement; compounds' are untested."}, "notes": ["The surface stress is rough: in our test on one face of a metal, it went from 0.8 to 1.9 N/m with the mesh and the thickness.", "The cut breaks 13.2 Pd–Pd (3.27 Å), 13.2 Pd–Sn (2.83 Å), 13.2 Sc–Pd (2.83 Å) and 13.2 Sc–Sn (3.27 Å) bonds per nm², for the two new faces together.", "The slab is bare and stoichiometric. A learned potential (PET-OMat) chose its cut and starting positions, from which r²SCAN relaxed it. A reconstruction may have been missed, and no other thickness was tried.", "The values leave out spin–orbit coupling."], "structure": {"cell": {"a": 6.539}, "sites": [["Sc", "4a", 0, 0, 0], ["Pd", "8c", 0.25, 0.25, 0.25], ["Sn", "4b", 0.5, 0.5, 0.5]], "relaxed_in": "r²SCAN", "starting_structure": "a measured one from the Crystallography Open Database", "slab": {"atoms": 28, "thickness_A": 16.2, "surface_cell": {"a": 4.62, "b": 6.54, "gamma": 90.0}}}, "values": {"surface_energy_J_per_m2": 1.21, "work_function_eV": 4.0, "tensile_surface_stress_averaged_over_directions_N_per_m": 2.3, "outer_atoms_move_out_from_slab_middle_A": {"Sc": 0.02, "Pd": -0.15, "Sn": 0.07}}, "ground_state": {"method": "r²SCAN", "program": "dft", "energy_above_hull_meV_per_atom": 0, "magnetic_order": "none"}, "run_times": {"this_property": ["The learned potential PET-OMat, first guess at the structure, which DFT may not use (4 atoms): 8 s on 4 vCPUs (Intel Xeon).", "The learned potential PET-OMat, screening and relaxations of candidate slabs, 3 runs (at most 112 atoms): from 25 s (1 face) to 56 s (8 faces) on 16 vCPUs, summing to 1.9 min.", "r²SCAN relaxation in a fixed cell (28 atoms, 48 k-points, cell with vacuum, 5 steps): 5.1 min on 4 vCPUs (Intel Xeon Platinum 8375C).", "r²SCAN single point, 3 runs: from 48 s (4 atoms, 3,132 k-points) to 3.5 min (28 atoms, 108 k-points, cell with vacuum) on 4 vCPUs, summing to 5.9 min.", "r²SCAN relaxation in a fixed cell, 4 runs (cell with vacuum): from 10 s (16 atoms, 64 k-points, 5 steps) to 88 s (32 atoms, 40 k-points, 4 steps) on 16 vCPUs, summing to 2.7 min.", "r²SCAN single point, 3 runs: from 52 s (4 atoms, 2,592 k-points) to 70 s (16 atoms, 144 k-points, cell with vacuum) on 4 vCPUs (Intel Xeon), summing to 3.0 min.", "r²SCAN single point, 4 runs: from 15 s (20 atoms, 144 k-points, cell with vacuum) to 44 s (40 atoms, 72 k-points, cell with vacuum) on 16 vCPUs (AMD EPYC), summing to 1.9 min.", "Together these used 2.7 vCPU-hours.", "These runs were for 5 cuts of its faces together."]}}